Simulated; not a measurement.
{"formula": "V2RuIr", "space_group": "Cmcm", "property": "Bader charges", "method": {"name": "r²SCAN, with Bader's analysis of the density", "program": "our DFT code", "known_error": "In our tests on over 100 crystals, our DFT code's and VASP's mean charges of an element differed by 0.01 e in the median, and by about 0.3 e at most, in perchlorates, where our DFT code's match a calculation with all the electrons."}, "notes": ["A Bader charge is not an oxidation state: in a salt it's usually smaller, and in an alloy it also counts how the atoms share the space.", "Our own script averages the atoms' charges, and gives any maximum of the density on a bond between two like atoms of a non-metal or metalloid to those atoms.", "Electrons between the atoms, as in an electride, count as an atom's unless the density has a maximum there.", "The values leave out spin–orbit coupling.", "The remaining notes are on the crystal's structure and ground state.", "r²SCAN can give a metal moments that are too large, or that the real one lacks, and can choose the wrong order."], "values": {"mean_charges_e": {"V": 1.16, "Ru": -0.8, "Ir": -1.52}, "mean_basin_volumes_Å3": {"V": 9.1, "Ru": 16.6, "Ir": 19.5}}, "structure": {"cell": {"a": 5.788, "b": 6.605, "c": 5.676}, "sites": [["V", "8e", 0.2144, 0, 0], ["Ru", "4c", 0, 0.2808, 0.25], ["Ir", "4c", 0, 0.7187, 0.25]], "relaxed_in": "r²SCAN", "starting_structure": "a calculated one from the Alexandria database"}, "ground_state": {"method": "r²SCAN", "program": "our DFT code", "energy_above_hull_meV_per_atom": 0, "magnetic_order": "antiferromagnetic"}, "run_times": {"this_property": ["Our DFT code, r²SCAN single point with Bader charges (16 atoms, 432 k-points, spin-polarised): 1.7 min on 16 vCPUs (Intel Xeon)."]}}